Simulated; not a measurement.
{"formula": "BaNiF4", "space_group": "Cmc2_1", "property": "spontaneous polarisation and its reversal", "method": {"name": "r²SCAN+U (U = 2.4 eV on Ni), by the Berry phase along a path from a relaxed non-polar structure, at 0 K", "program": "The DFT code, with our own scripts for that structure, the path, the branch and the barrier", "known_error": "In our tests on 22 ferroelectric phases, the polarisation at 0 K was typically 28% from the one measured at finite temperature and usually too high, by half or more in all five with barriers under 5 meV per atom. At worst it was 6.6 times the measured one in SrBi₂Ta₂O₉ and 3.5 times in Sn₂P₂S₆, or 1.9 and 2.3 times other published values, which we took up only after seeing those misses. No measurement tests the barrier or the field."}, "notes": ["The polarisation is the change from the reference, a non-polar structure halfway to the reversed crystal, on the one branch that the Berry phase follows over 7 points of a path from there to the crystal, which are interpolated and not relaxed. It is the charge that this route carries, and one that moves other atoms, or turns whole molecules, can give another size or the opposite sign.", "The reference was relaxed with its symmetry held, and is given with its own axes, origin and order of sites.", "The reference is the top of the path. Another route could be easier.", "The ideal field comes from the path's steepest slope of the energy against the polarisation, with the whole crystal turning over at once. Real crystals switch at far lower fields, by moving the walls between domains, if they don't break down first.", "The remaining notes are on the crystal's structure and ground state.", "In our tests on five chlorides and bromides, the gap in r²SCAN with a U was up to 1.5 eV too narrow. We have tested no fluoride, whose gap may be several eV too narrow.", "r²SCAN+U can choose the wrong magnetic order, or give one to a crystal that really has none."], "values": {"spontaneous_polarisation_μC_per_cm2": 8.0, "switching_barrier_upper_bound_meV_per_atom": 8.3, "polar_well_depth_upper_bound_meV_per_atom": 8.3, "ideal_switching_field_upper_bound_MV_per_cm": 19.2, "its_components_along_the_axes_μC_per_cm2": {"c": -8.0}, "quanta_between_branches_μC_per_cm2": {"c": 53.1}, "shifts_along_the_polarisation_Å": {"Ba": 0.21, "Ni": 0.0, "F1": -0.03, "F2": 0.26, "F3": 0.15, "F4": -0.38}, "reference_band_gap_eV": 5.1, "reference_energy_above_the_crystal_meV_per_atom": 8.3, "reference_structure": {"space_group": "Cmcm", "cell": {"a": 4.179, "b": 14.242, "c": 5.751}, "sites": [["Ba", "4c", 0, 0.3593, 0.25], ["Ni", "4c", 0, 0.0945, 0.25], ["F", "4a", 0, 0, 0], ["F", "4c", 0, 0.5863, 0.25], ["F", "8f", 0, 0.1892, 0.0053]]}}, "measured": ["The measured spontaneous polarisation is 6.7 μC/cm², along c, by ferroelectric switching, on a single crystal (quoted by Borisov et al., ACS Applied Materials & Interfaces, 2016). In this crystal's measurements the axes have been renamed where needed, so that a, b and c should be those of about 4.16, 14.49 and 5.81 Å. The papers and the calculated cell may name them otherwise.", "Measured: spontaneous polarisation 6.7 μC/cm²."], "structure": {"cell": {"a": 4.171, "b": 14.468, "c": 5.801}, "sites": [["Ba", "4a", 0, 0.1453, 0], ["Ni", "4a", 0, 0.4117, 0.0376], ["F", "4a", 0, 0.0802, 0.542], ["F", "4a", 0, 0.3014, 0.2374], ["F", "4a", 0, 0.3317, 0.7665], ["F", "4a", 0, 0.4739, 0.3517]], "relaxed_in": "r²SCAN+U (U = 2.4 eV on Ni)", "starting_structure": "a measured one from the Crystallography Open Database"}, "ground_state": {"method": "r²SCAN+U", "program": "dft", "energy_above_hull_meV_per_atom": 2, "magnetic_order": "antiferromagnetic"}, "notes_on_the_results": {"notes": ["The shifts of the crystal's sites run from the reference to the crystal, and are measured from the mean of the F atoms. The largest shift in any direction is 0.53 Å, of F.", "The path has a gap at every point that was calculated."]}, "run_times": {"this_property": ["r²SCAN+U relaxation (24 atoms, 24 k-points, spin-polarised, 8 steps): 2.2 min on 16 vCPUs (AMD EPYC).", "r²SCAN+U single point (24 atoms, 120 k-points, spin-polarised): 20 s on 16 vCPUs (AMD EPYC).", "r²SCAN+U single point with band energies, 2 runs (24 atoms, 120 k-points, spin-polarised): 33 s (bands at 85 k-points) and 64 s (bands at 53 k-points) on 16 vCPUs.", "r²SCAN+U single point with Berry-phase polarisation, 7 runs (24 atoms, 60 k-points, spin-polarised): 50 to 88 s each on 16 vCPUs (AMD EPYC), summing to 8.1 min.", "Together these used 3.3 vCPU-hours."]}}